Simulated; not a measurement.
{"series": "Ions by the loss of Et from GeEt₃₋ₙClₙ, in the gas", "what_changes": "the number of Et ligands that Cl replaces, n", "about": "These values are gathered from the members' own records, and the series may have further members that aren't given here. A pair of members is compared in the methods that have both. The methods disagree on it if two put it in opposite orders, each by more than any stated margin, and it's otherwise too close to tell if one is within that margin. Signs are counted likewise. A percentage is null where the mean size is within the margin. Agreement between methods doesn't show that they're right.", "quantities": [{"quantity": "the threshold at 0 K of dissociative attachment, with the electron on what is lost, in eV", "methods_and_checks": ["A threshold is the least energy that an electron has to bring for the parts at rest, with no barrier or resonance calculated, and a negative one means that the step gives out energy. Single points in PySCF, in a triple-zeta basis with diffuse functions (quadruple zeta for CCSD(T)), on ωB97X-D3(BJ) structures, with a shared spin–orbit shift and, unless the value is vertical, zero-point energy. A member may never have been made. Each ion has the lowest form that any start reached. Other isomers weren't searched for, and may lie lower. Thresholds of attachment aren't checked against measurements."], "members": [{"member": "e⁻ + GeEt3 → GeEt2 + C2H5⁻", "ωB97M-V": 2.12, "PBE0-D3(BJ)": 2.35, "r²SCAN-D4": 2.34, "B2GP-PLYP-D3(BJ)": 2.28, "CCSD(T)": 2.19}, {"member": "e⁻ + GeEtCl2 → GeCl2 + C2H5⁻", "ωB97M-V": 1.36, "PBE0-D3(BJ)": 1.59, "r²SCAN-D4": 1.56, "B2GP-PLYP-D3(BJ)": 1.51, "CCSD(T)": 1.41}], "agreement": {"margin": 0.05, "all methods": {"on_each_member's_sign": {"agree": 2, "disagree": 0}, "on_each_pair's_order": {"agree": 1, "disagree": 0}}, "PBE0-D3(BJ) against ωB97M-V": {"on_each_member's_sign": {"agree": 2, "disagree": 0}, "on_each_pair's_order": {"agree": 1, "disagree": 0}, "mean_difference": 0.23, "mean_absolute_difference_as_percent_of_the_mean_size": 13.2, "mean_absolute_difference_in_changes_between_members_as_percent_of_their_mean_size": 0.0}, "r²SCAN-D4 against ωB97M-V": {"on_each_member's_sign": {"agree": 2, "disagree": 0}, "on_each_pair's_order": {"agree": 1, "disagree": 0}, "mean_difference": 0.21, "mean_absolute_difference_as_percent_of_the_mean_size": 12.1, "mean_absolute_difference_in_changes_between_members_as_percent_of_their_mean_size": 2.6}, "B2GP-PLYP-D3(BJ) against ωB97M-V": {"on_each_member's_sign": {"agree": 2, "disagree": 0}, "on_each_pair's_order": {"agree": 1, "disagree": 0}, "mean_difference": 0.155, "mean_absolute_difference_as_percent_of_the_mean_size": 8.9, "mean_absolute_difference_in_changes_between_members_as_percent_of_their_mean_size": 1.3}, "CCSD(T) against ωB97M-V": {"on_each_member's_sign": {"agree": 2, "disagree": 0}, "on_each_pair's_order": {"agree": 1, "disagree": 0}, "mean_difference": 0.06, "mean_absolute_difference_as_percent_of_the_mean_size": 3.4, "mean_absolute_difference_in_changes_between_members_as_percent_of_their_mean_size": 2.6}}}, {"quantity": "the threshold at 0 K of dissociative ionisation, in eV", "methods_and_checks": ["A threshold is the least energy that an electron has to bring for the parts at rest, with no barrier or resonance calculated, and a negative one means that the step gives out energy. Single points in PySCF, in a triple-zeta basis with diffuse functions (quadruple zeta for CCSD(T)), on ωB97X-D3(BJ) structures, with a shared spin–orbit shift and, unless the value is vertical, zero-point energy. A member may never have been made. Each ion has the lowest form that any start reached. Other isomers weren't searched for, and may lie lower. The check that follows covers only the members that are marked as within it. On 16 measured thresholds of dissociative ionisation (of halomethanes, three hydrides and three carbonyls), ωB97M-V is off by a mean of 0.25 eV (2.1%), which passes the limit of 3% that was set beforehand, as do its trends."], "members": [{"member": "e⁻ + GeEt3 → GeEt2⁺ + C2H5 + 2 e⁻", "ωB97M-V": 9.45, "PBE0-D3(BJ)": 9.39, "r²SCAN-D4": 9.31, "B2GP-PLYP-D3(BJ)": 9.47, "CCSD(T)": 9.66}, {"member": "e⁻ + GeEtCl2 → GeCl2⁺ + C2H5 + 2 e⁻", "ωB97M-V": 11.24, "PBE0-D3(BJ)": 11.22, "r²SCAN-D4": 11.12, "B2GP-PLYP-D3(BJ)": 11.26, "CCSD(T)": 11.34}], "agreement": {"margin": 0.05, "all methods": {"on_each_member's_sign": {"agree": 2, "disagree": 0}, "on_each_pair's_order": {"agree": 1, "disagree": 0}}, "PBE0-D3(BJ) against ωB97M-V": {"on_each_member's_sign": {"agree": 2, "disagree": 0}, "on_each_pair's_order": {"agree": 1, "disagree": 0}, "mean_difference": -0.04, "mean_absolute_difference_as_percent_of_the_mean_size": 0.4, "mean_absolute_difference_in_changes_between_members_as_percent_of_their_mean_size": 2.2}, "r²SCAN-D4 against ωB97M-V": {"on_each_member's_sign": {"agree": 2, "disagree": 0}, "on_each_pair's_order": {"agree": 1, "disagree": 0}, "mean_difference": -0.13, "mean_absolute_difference_as_percent_of_the_mean_size": 1.3, "mean_absolute_difference_in_changes_between_members_as_percent_of_their_mean_size": 1.1}, "B2GP-PLYP-D3(BJ) against ωB97M-V": {"on_each_member's_sign": {"agree": 2, "disagree": 0}, "on_each_pair's_order": {"agree": 1, "disagree": 0}, "mean_difference": 0.02, "mean_absolute_difference_as_percent_of_the_mean_size": 0.2, "mean_absolute_difference_in_changes_between_members_as_percent_of_their_mean_size": 0.0}, "CCSD(T) against ωB97M-V": {"on_each_member's_sign": {"agree": 2, "disagree": 0}, "on_each_pair's_order": {"agree": 1, "disagree": 0}, "mean_difference": 0.155, "mean_absolute_difference_as_percent_of_the_mean_size": 1.5, "mean_absolute_difference_in_changes_between_members_as_percent_of_their_mean_size": 6.1}}}, {"quantity": "the threshold at 0 K of dissociative attachment, with the electron on what remains, in eV", "methods_and_checks": ["A threshold is the least energy that an electron has to bring for the parts at rest, with no barrier or resonance calculated, and a negative one means that the step gives out energy. Single points in PySCF, in a triple-zeta basis with diffuse functions (quadruple zeta for CCSD(T)), on ωB97X-D3(BJ) structures, with a shared spin–orbit shift and, unless the value is vertical, zero-point energy. A member may never have been made. Each ion has the lowest form that any start reached. Other isomers weren't searched for, and may lie lower. Thresholds of attachment aren't checked against measurements."], "members": [{"member": "e⁻ + GeEt3 → GeEt2⁻ + C2H5", "ωB97M-V": 1.31, "PBE0-D3(BJ)": 1.29, "r²SCAN-D4": 1.1, "B2GP-PLYP-D3(BJ)": 1.35, "CCSD(T)": 1.32}, {"member": "e⁻ + GeEtCl2 → GeCl2⁻ + C2H5", "ωB97M-V": -0.31, "PBE0-D3(BJ)": -0.28, "r²SCAN-D4": -0.4, "B2GP-PLYP-D3(BJ)": -0.25, "CCSD(T)": -0.25}], "agreement": {"margin": 0.05, "all methods": {"on_each_member's_sign": {"agree": 2, "disagree": 0}, "on_each_pair's_order": {"agree": 1, "disagree": 0}}, "PBE0-D3(BJ) against ωB97M-V": {"on_each_member's_sign": {"agree": 2, "disagree": 0}, "on_each_pair's_order": {"agree": 1, "disagree": 0}, "mean_difference": 0.005, "mean_absolute_difference_as_percent_of_the_mean_size": 3.1, "mean_absolute_difference_in_changes_between_members_as_percent_of_their_mean_size": 3.1}, "r²SCAN-D4 against ωB97M-V": {"on_each_member's_sign": {"agree": 2, "disagree": 0}, "on_each_pair's_order": {"agree": 1, "disagree": 0}, "mean_difference": -0.15, "mean_absolute_difference_as_percent_of_the_mean_size": 18.5, "mean_absolute_difference_in_changes_between_members_as_percent_of_their_mean_size": 7.4}, "B2GP-PLYP-D3(BJ) against ωB97M-V": {"on_each_member's_sign": {"agree": 2, "disagree": 0}, "on_each_pair's_order": {"agree": 1, "disagree": 0}, "mean_difference": 0.05, "mean_absolute_difference_as_percent_of_the_mean_size": 6.2, "mean_absolute_difference_in_changes_between_members_as_percent_of_their_mean_size": 1.2}, "CCSD(T) against ωB97M-V": {"on_each_member's_sign": {"agree": 2, "disagree": 0}, "on_each_pair's_order": {"agree": 1, "disagree": 0}, "mean_difference": 0.035, "mean_absolute_difference_as_percent_of_the_mean_size": 4.3, "mean_absolute_difference_in_changes_between_members_as_percent_of_their_mean_size": 3.1}}}]}